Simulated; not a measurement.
{"formula": "BiCuOSe", "space_group": "P4/nmm", "property": "sound speeds, the Debye temperature, and rough estimates of the thermal conductivity", "method": {"name": "Christoffel's equation for sound, starting from the crystal as relaxed in rev-vdW-DF2", "program": "VASP 6.6.1", "run_in": "rev-vdW-DF2", "by_quantity": ["Debye temperature, longitudinal speed of sound, transverse speed of sound: rev-vdW-DF2, from the elastic constants"], "in_general": "The elastic constants, from strained cells in the ground state's own method, give the speeds and the Debye temperature. Cahill's model gives the conductivity of a glass, and Slack's formula a rough one for the crystal, with no scattering calculated and the anharmonicity guessed from Poisson's ratio. In our test on 51 measured crystals, with r²SCAN's elastic constants, Slack's was typically off by a factor of 2.6, either way. The ground state's own program gives the stresses. Our own scripts fit the elastic constants to them, and apply the published formulas."}, "structure": {"origin_choice": 2, "cell": {"a": 3.934, "c": 9.018}, "sites": [["Bi", "2c", 0.25, 0.25, 0.3595], ["Cu", "2a", 0.75, 0.25, 0], ["O", "2b", 0.75, 0.25, 0.5], ["Se", "2c", 0.25, 0.25, 0.8252]], "relaxed_in": "rev-vdW-DF2", "starting_structure": "a calculated one from the Materials Project"}, "values": {"longitudinal_sound_speed_of_a_polycrystal_in_km/s": 3.78, "shear_sound_speed_of_a_polycrystal_in_km/s": 1.93, "Debye_mean_of_the_sound_speeds_in_km/s": 2.15, "highest_sound_speed_in_any_direction_in_km/s": 4.08, "lowest_sound_speed_in_any_direction_in_km/s": 1.81, "acoustic_impedance_of_a_polycrystal_in_MRayl": 33.0, "Debye_temperature_from_the_elastic_constants_in_K": 247, "least_lattice_thermal_conductivity_at_300_K_by_Cahill's_model_in_W/(m_K)": 0.6, "lattice_thermal_conductivity_at_300_K_by_Slack's_formula_in_W/(m_K)": 2.5}, "notes_on_the_results": {"notes": ["Sound, from the elastic constants by VASP's rev-vdW-DF2: in a polycrystal 3.78 km/s lengthwise and 1.93 in shear, from a bulk modulus of 81.1 GPa, a shear modulus of 32.6 GPa and a density of 8.74 g/cm³. Its acoustic impedance is 33.0 MRayl.", "The three waves' speeds in km/s are 4.06, 2.19 and 1.82 along a; 3.30, 1.82 and 1.82 along c. Over all directions they range from 1.81 to 4.08.", "Debye temperature: 247 K, from a mean speed of 2.15 km/s, which is over the single crystal's directions and weights the slowest waves most.", "Cahill's model gives 0.60 W/(m K) at 300 K for the conductivity that its lattice would have as a glass, which is roughly the least that it could have.", "Slack's formula gives 2.5 W/(m K) at 300 K, for 8 atoms in the primitive cell and a Grüneisen parameter of 1.92, which is only guessed from Poisson's ratio, 0.32. No scattering of phonons was calculated."]}, "run_times": {"this_calculation": ["The learned potential PET-OMat, finite-difference Hessian to precondition DFT's relaxation, 5 runs (8 atoms): 7 to 10 s each on 4 vCPUs (Intel Xeon), summing to 41 s.", "VASP, rev-vdW-DF2 relaxation in a fixed cell for the elastic constants, 5 runs (8 atoms, 2,312 k-points): from 5.5 min (2 steps) to 39 min (3 steps) on 16 vCPUs, summing to 97 min.", "VASP, rev-vdW-DF2 single point for the elastic constants (8 atoms, 2,312 k-points): 3.8 min on 16 vCPUs (AMD EPYC).", "Together these used 27 vCPU-hours."]}}